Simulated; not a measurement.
{"formula": "In2SiO5", "space_group": "Pnnm", "property": "band gap under pressure", "method": {"name": "r²SCAN, from cells of slightly less and more volume with the shape and atoms relaxed, at 0 K", "program": "dft", "known_error": "In our tests of r²SCAN on nine mostly stiff crystals without moments, the gap's dE/d ln V was on average 1.0 eV from the measured one and its dE/dP 7 meV per GPa, though a soft crystal's error per GPa can be many times that."}, "notes": ["The remaining notes are on the crystal's structure and ground state.", "The gap in r²SCAN is typically 20 to 30% too narrow, by our tests."], "values": {"gap_slope_with_pressure_meV_per_GPa": 30.0, "gap_slope_with_log_volume_eV": -3.27, "least_direct_gap_slope_with_log_volume_eV": -3.93, "hydrostatic_bulk_modulus_GPa": 109}, "structure": {"cell": {"a": 8.48, "b": 8.612, "c": 6.267}, "sites": [["In", "4e", 0, 0, 0.2425], ["In", "4g", 0.1418, 0.3613, 0], ["Si", "4g", 0.2435, 0.7426, 0], ["O", "4g", 0.0963, 0.1316, 0], ["O", "4g", 0.1103, 0.6046, 0], ["O", "4g", 0.4111, 0.643, 0], ["O", "8h", 0.2243, 0.8506, 0.2143]], "relaxed_in": "r²SCAN", "starting_structure": "a calculated one from the Alexandria database"}, "ground_state": {"method": "r²SCAN", "program": "dft", "energy_above_hull_meV_per_atom": 71, "band_gap_eV": 2.83, "magnetic_order": "none"}, "notes_on_the_results": {"notes": ["With 2% less and more volume (steps of 0.02 in ln V), and the shape and atoms relaxed, the pressure changes by +2.23 and −2.12 GPa, which is a bulk modulus of 109 GPa. Each 1% of volume changes a by 0.65%, b by 0.20% and c by 0.15%.", "The r²SCAN gap changes by +63 meV when squeezed and by −68 meV when stretched, so dE/d ln V is −3.27 eV and dE/dP is 30.0 meV per GPa.", "The least direct gap changes by +79 meV when squeezed and by −78 meV when stretched, so its dE/d ln V is −3.93 eV and its dE/dP is 36.1 meV per GPa."]}, "run_times": {"this_property": ["r²SCAN relaxation in a fixed cell, 8 runs (32 atoms, 90 k-points): from 20 s (2 steps) to 39 s (5 steps) on 16 vCPUs (AMD EPYC), summing to 4.0 min.", "r²SCAN single point with band energies, 3 runs (32 atoms, 24 k-points, bands at 47 k-points): 14 to 20 s each on 16 vCPUs (AMD EPYC), summing to 53 s.", "Together these used 78 vCPU-minutes."]}}